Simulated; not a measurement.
{"formula": "RbAgTcCl6", "space_group": "P-31c", "property": "refractive index and optical absorption", "method": {"name": "r²SCAN+rVV10 by independent particles, moved to HSE06's gap, without excitons, local fields, phonons or spin–orbit coupling", "program": "dft", "known_error": "We have no test on magnets, and in our tests on 54 other crystals with direct gaps over 1.2 eV, it missed the refractive index measured below the gap by 3% on average."}, "notes": ["In a magnet one shift for all transitions is crude, and those within an ion's own shell, which colour many such crystals, are missing.", "The onsets share the error of HSE06's gap. In our one test on a magnet of a 4d or 5d metal HSE06's gap was about 2 eV wider than the measured one, and in 44 magnetic insulators of 3d metals it missed by 0.7 eV on average.", "The remaining notes are on the crystal's structure and ground state.", "Without a U, the gap in r²SCAN+rVV10 of a compound with moments on an open d shell can be several times too narrow.", "r²SCAN+rVV10 can choose the wrong magnetic order, or give one to a crystal that really has none."], "caution": "Some of these results are doubtful; see the notes after them.", "values": {"refractive_index_at_long_wavelengths": 1.86, "electronic_permittivity": 3.48, "refractive_index_at_589_nm": 1.98, "refractive_index_at_589_nm_by_polarisation": {"across c": 2.02, "along c": 1.87}, "birefringence_at_long_wavelengths": 0.081, "birefringence_at_589_nm": 0.155, "abbe_number": null, "onset_of_direct_absorption_at_1_per_μm_eV": 2.63, "onset_above_band_gap_eV": 0.0, "onset_of_direct_absorption_at_10_per_μm_eV": 2.75, "direct_absorption_at_589_nm_per_μm": 0, "efficiency_of_an_ideal_solar_cell_0.5_μm_thick_by_direct_absorption_percent": 7.8}, "structure": {"cell": {"a": 6.756, "c": 13.534}, "sites": [["Rb", "2b", 0, 0, 0], ["Ag", "2c", "1/3", "2/3", 0.25], ["Tc", "2d", "2/3", "1/3", 0.25], ["Cl", "12i", 0.0408, 0.3904, 0.6485]], "relaxed_in": "r²SCAN+rVV10", "starting_structure": "a calculated one from the Alexandria database"}, "ground_state": {"method": "r²SCAN+rVV10", "program": "dft", "energy_above_hull_meV_per_atom": 69, "magnetic_order": "antiferromagnetic"}, "notes_on_the_results": {"notes": ["Every transition is moved up by 1.12 eV, which makes the least direct gap 2.63 eV, as in HSE06. That is also its band gap.", "The transition across r²SCAN+rVV10's least direct gap is weak: its Kane energy 2|p|²/m is 0.03 eV, as a mean over polarisations (0.04 across c and 0.00 along c). Several states lie at each end, and the Kane energy is summed over those at one end. The first transition at that point whose mean Kane energy is 1 eV or more lies 2.94 eV higher.", "Some polarisation reaches 1 per μm at 2.63 eV, and at 2.72 eV all of them do, a spread of 0.09 eV. By axis, it is first reached at 2.63 eV across c and 2.72 eV along c.", "Up to 10 eV, the mean ε₂, smoothed by 0.1 eV, has 7 peaks, of which the lowest in energy and the most prominent are 2.3 at 2.8 eV, 3.6 at 6.3 eV, 4.0 at 7.2 eV and 3.5 at 7.9 eV.", "The mean index rises by 0.2099 from 656 to 486 nm, for an Abbe number of 4.7, which doesn't count, since the crystal absorbs at or near those wavelengths.", "Sunlight (AM1.5G) offers 4.7 mA/cm² above the band gap of 2.63 eV, of which a film 500 nm thick on a mirror, with no reflection at its front, absorbs 3.6. With only the radiative loss of a perfect absorber with that gap, a film's efficiency would be 7.8%.", "The order of its spins splits polarisations that the given structure makes alike, so the spread of the onsets is unsure, and the birefringence may owe something to that order."]}, "run_times": {"this_property": ["HSE06 single point with band energies (36 atoms, 6 k-points, bands at 8 k-points, spin-polarised): 2.8 min on 32 vCPUs (Intel Xeon).", "r²SCAN+rVV10 single point with independent-particle optics (36 atoms, 54 k-points, 377 bands, k·p interpolation between the k-points, spin-polarised): 5.5 min on 16 vCPUs (Intel Xeon).", "r²SCAN+rVV10 single point with independent-particle optics (36 atoms, 54 k-points, 1 k-point for the optics, 87 empty bands, spin-polarised): 3.4 min on 16 vCPUs (Intel Xeon).", "Together these used 3.8 vCPU-hours."]}}